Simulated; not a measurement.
{"formula": "Sr3Pt4As4", "space_group": "Immm", "property": "Bader charges", "method": {"name": "r²SCAN, with Bader's analysis of the density", "program": "our DFT code", "known_error": "In our tests on over 100 crystals, our DFT code's and VASP's mean charges of an element differed by 0.01 e in the median, and by about 0.3 e at most, in perchlorates, where our DFT code's match a calculation with all the electrons."}, "notes": ["Sites are numbered by element in the order of the structure's list, and are given only where an element's atoms differ by 0.05 e or more.", "A Bader charge is not an oxidation state: in a salt it's usually smaller, and in an alloy it also counts how the atoms share the space.", "Our own script averages the atoms' charges, and gives any maximum of the density on a bond between two like atoms of a non-metal or metalloid to those atoms.", "Electrons between the atoms, as in an electride, count as an atom's unless the density has a maximum there.", "The values leave out spin–orbit coupling."], "structure": {"cell": {"a": 4.459, "b": 4.555, "c": 24.214}, "sites": [["Sr", "2a", 0, 0, 0], ["Sr", "4j", 0.5, 0, 0.1486], ["Pt", "4i", 0, 0, 0.4437], ["Pt", "4j", 0.5, 0, 0.2973], ["As", "4i", 0, 0, 0.2486], ["As", "4j", 0.5, 0, 0.4023]], "relaxed_in": "r²SCAN", "starting_structure": "a calculated one from the Alexandria database"}, "values": {"mean_charges_e": {"Sr": 1.46, "Pt": -0.84, "As": -0.26}, "charges_of_unlike_sites_e": {"Pt1": -0.93, "Pt2": -0.75, "As1": -0.01, "As2": -0.51}, "mean_basin_volumes_Å3": {"Sr": 18.6, "Pt": 25.8, "As": 21.7}}, "ground_state": {"method": "r²SCAN", "program": "our DFT code", "energy_above_hull_meV_per_atom": 74, "magnetic_order": "none"}, "notes_on_the_results": {"notes": ["The remaining notes are on the crystal's structure and ground state.", "Another structure of this formula, one from OQMD in space group Pmmm, lies 33 meV per atom below the crystal."]}, "run_times": {"this_property": ["Our DFT code, r²SCAN single point with Bader charges (11 atoms, 432 k-points): 18 s on 16 vCPUs (Intel Xeon)."]}}